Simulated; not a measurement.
{"formula": "BaZnPuO5", "space_group": "C2/c", "property": "refractive index and optical absorption", "method": {"name": "r²SCAN by independent particles, moved to HSE06's gap, without excitons, local fields, phonons or spin–orbit coupling", "program": "dft", "known_error": "We have no test on magnets, and in our tests on 54 other crystals with direct gaps over 1.2 eV, it missed the refractive index measured below the gap by 3% on average."}, "notes": ["Spin–orbit coupling, which is left out, splits a partly filled f shell, and may change the gap and this spectrum markedly.", "The onsets share the error of HSE06's gap. We have no test on such magnets, and in our tests on four magnetic dioxides of actinides HSE06 missed the measured gap by 0.3 eV on average.", "The remaining notes are on the crystal's structure and ground state.", "A partly filled 5f shell has several states in r²SCAN, and a calculation can end in one that is up to 0.1 eV per atom above the lowest, with another gap and another ranking of the magnetic orders.", "r²SCAN puts the filled 5f levels of plutonium too high and the empty ones too low, so the real gap may be much wider than r²SCAN's, as it was by 1.5 to 2 eV in our tests of three dioxides.", "With spin–orbit coupling a gap in r²SCAN is usually too narrow, so it needn't be nearer the real one than the gap without.", "r²SCAN can choose the wrong magnetic order, or give one to a crystal that really has none."], "caution": "Some of these results are doubtful; see the notes after them.", "structure": {"cell": {"a": 7.257, "b": 9.767, "c": 8.013, "beta": 114.47}, "sites": [["Ba", "4e", 0, 0.33, 0.25], ["Zn", "4e", 0, 0.6939, 0.25], ["Pu", "4a", 0, 0, 0], ["O", "4e", 0, 0.0629, 0.25], ["O", "8f", 0.0925, 0.1979, 0.5955], ["O", "8f", 0.2093, 0.4414, 0.903]], "relaxed_in": "r²SCAN", "starting_structure": "a calculated one from the Alexandria database"}, "values": {"refractive_index_at_long_wavelengths": 2.13, "electronic_permittivity": 4.53, "refractive_index_at_589_nm": 2.29, "refractive_index_at_589_nm_by_polarisation": {"at 13° from b": 2.19, "at 29° from a": 2.24, "along c": 2.44}, "birefringence_at_long_wavelengths": 0.056, "birefringence_at_589_nm": 0.245, "abbe_number": null, "onset_of_direct_absorption_at_1_per_μm_eV": 2.47, "onset_above_band_gap_eV": 0.0, "onset_of_direct_absorption_at_10_per_μm_eV": 2.55, "direct_absorption_at_589_nm_per_μm": 0, "efficiency_of_an_ideal_solar_cell_0.5_μm_thick_by_direct_absorption_percent": 11.4}, "ground_state": {"method": "r²SCAN", "program": "dft", "energy_above_hull_meV_per_atom": 97, "magnetic_order": "antiferromagnetic"}, "notes_on_the_results": {"notes": ["Every transition is moved up by 1.57 eV, which makes the least direct gap 2.47 eV, as in HSE06. That is also its band gap.", "The transition across r²SCAN's least direct gap is forbidden or nearly so: its Kane energy 2|p|²/m is under 0.01 eV. No transition at that point up to 3.0 eV higher has a mean Kane energy of 1 eV. But absorption is strong just above that gap, so the transition across the least direct gap doesn't describe the edge.", "Some polarisation reaches 1 per μm at 2.47 eV, and at 3.36 eV all of them do, a spread of 0.89 eV. The first polarisation lies at 14° from c and the last at 43° from a, 89° apart. In between, the strongest absorption falls back to 0.02 per μm, at 2.95 eV.", "Up to 9 eV, the mean ε₂, smoothed by 0.1 eV, has peaks of 2.4 at 2.6 eV and 4.5 at 5.9 eV.", "The mean index rises by 0.5189 from 656 to 486 nm, for an Abbe number of 2.5, which doesn't count, since the crystal absorbs at or near those wavelengths.", "Sunlight (AM1.5G) offers 6.6 mA/cm² above the band gap of 2.47 eV, of which a film 500 nm thick on a mirror, with no reflection at its front, absorbs 5.7. With only the radiative loss of a perfect absorber with that gap, a film's efficiency would be 11.4%. That is as uncertain as the absorption near the edge.", "The shift exceeds the gap that it corrects, so the strength of the absorption near the edge is uncertain. Where that absorption is strong, the index is uncertain too, even at long wavelengths. In a magnet one shift for all transitions is crude, and those within an ion's own shell, which colour many such crystals, are missing. With Pu, spin–orbit coupling could lower the edge by anything from almost nothing to about 1.2 eV, and no value from this spectrum is corrected for that. If p, d or f levels of Pu form a band edge, spin–orbit coupling mixes them, which can brighten a weak or forbidden transition, though not one that parity forbids, and can shrink the spread between polarisations. r²SCAN misplaces the f levels of Pu, so the transitions from or to them are unreliable.", "The remaining notes are on the crystal's structure and ground state.", "The ground state's moments on plutonium are the spins alone, without the orbital moments that spin–orbit coupling brings. The real moments on plutonium, and their order, may be quite different, or they may vanish.", "The ground state's band edges weren't searched for again with spin–orbit coupling, so its gap with that may be too wide."]}, "run_times": {"this_property": ["HSE06 single point with band energies, 2 runs (32 atoms, 18 k-points, bands at 6 k-points, spin-polarised): 21 to 27 min each on 32 vCPUs (Intel Xeon).", "PBEsol+U single point, 2 runs (32 atoms, 6 k-points, spin-polarised): 47 to 95 s each on 4 vCPUs (Intel Xeon).", "PBEsol+U search for the lowest filling of the orbitals (32 atoms, 6 k-points, spin-polarised, light settings): 3.3 min on 4 vCPUs (Intel Xeon).", "r²SCAN single point with independent-particle optics, 2 runs (32 atoms, 90 k-points, spin-polarised): 7.4 min (1 k-point for the optics, 111 empty bands) and 1.7 h (174 empty bands, k·p interpolation between the k-points) on 16 vCPUs (Intel Xeon).", "Together these used 55 vCPU-hours."]}}